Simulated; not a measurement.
{"case": "P in place of Ge at the interface of PtGe₂(100) on Ge(001)", "method": "The results below are calculated by density functional theory, and not measured. Each follows the name of its functional. The learned potential PET-MAD relaxed 270 starting structures. From its lowest and displacements of the best, r²SCAN in our DFT code (PAW, 500 eV, Gaussian smearing of 0.1 eV) relaxed 27 to 0.02 eV/Å on a shifted 3×3 k-mesh, and gave the listed sites' values on 5×5. The slab has a dipole correction. Its two ends are held, at the distance that PET-MAD's relaxation or else the clean cell gave, unless r²SCAN's stress across it was over 0.3 GPa and so reset that. HSE06, also in our DFT code, ran on the whole cell at r²SCAN's structures. Its value is its difference from r²SCAN on 2×2, added to r²SCAN's. Taking that on 2×2 with another shift instead moves the energies and shifts that are given by up to 0.03 eV. For 5 of HSE06's sites our DFT code warned that a state with a gap or unpaired electrons might lie lower, which wasn't pursued. Band edges are the bulk crystal's in the same functional, placed in the cell by the potential at its atoms. For the lower density, only each region's lowest site, and any undistorted rival of a distorted one, were relaxed again by r²SCAN in a wider cell, with spin where they had it and values on 3×3. The meshes leave a change of under about 0.03 eV between the densities unresolved. A site has spin only where a moment is given. Nothing has spin–orbit coupling.", "check_against_measurements": "This method failed its check against measurements: r²SCAN missed 14 segregation and partition energies at silicides and germanides by 0.46 eV (root mean square), against 0.28 eV for guessing zero, though nearly all of those rest on one study each and about half weren't at equilibrium. Its shifts at the lowest site missed 22 measured changes in the effective barrier, mostly at unknown densities of dopant, by 0.26 eV, against 0.29 eV for guessing no change, and had the right sign for only 11 of the 15 that were 0.1 eV or more. No measurement tested the segregation energy from the semiconductor's interior, which site is lowest, the barriers themselves, or any value in HSE06 or at the lower density.", "numerical_checks": "In 24 cases at contacts, r²SCAN single points in VASP came within 0.08 eV of our DFT code's for one segregation energy each and any shift, and a finer k-mesh moved those by up to 0.04 eV. A longer search found no lower site for that energy but for a form of Se in Si that only a dense sheet can take. A slab thinner by a fifth moved four dopants' energies at one contact by up to 0.07 eV from the semiconductor's interior and 0.13 eV from the metal's.", "limits": "This is one ordered interface at 0 K, with one dopant atom in each cell. It has no steps, dislocations, vacancies, clusters or second phases, which can dominate a real sample, and nothing tests whether so much of the dopant would dissolve.", "interface": "Calculated figures here are r²SCAN's, unless another method is named. PtGe₂ (CaCl₂ type, space group Pnnm, with a = 6.22, b = 5.76 and c = 2.97 Å before straining) is laid with its (100) face on Ge(001), and its [0 1 0] direction along the semiconductor's [1 0 0]. The semiconductor has r²SCAN's own lattice, and the contact is strained to fit it, by −1.5% along that direction and −4.4% across it. That leaves it under a mean compression of 4.5 GPa, which a relaxed film lacks. That stress raises a dopant's energy inside the contact by about 0.14 eV for each 5 Å³ that it adds, and does the opposite for one that shrinks the crystal. This orientation was picked because it fits a small cell, and needn't be the one in which a real film grows. The Ge ends in a plane of 4 Ge, with 2 bonds between those atoms. The next plane has 3 Ge, and the one over it 3 Pt and 1 Ge. At the interface, 1 Ge lies off the contact's own sites, and is counted with it. The bonds from the semiconductor to the contact, up to 1.2 times the sum of the covalent radii, are 2 Ge–Pt of 2.55 to 2.57 Å and 2 Ge–Ge of 2.43 to 2.45 Å. The contact lacks 1 Pt, whose site 1.7 Å over the boundary is empty. The slab has 30 Å of the semiconductor under 14 Å of the contact. The contact's far face is held on the strained crystal's sites, and is bare. Hydrogen closes every bond of the semiconductor's far face. In r²SCAN the Fermi level lies in or close to the valence band, so carriers bend the bands, by 0.16 eV between a depth of 8 Å and where the barrier is read. The learned potential PET-MAD searched over where each crystal ends and how the two lie, with single atoms of Pt and Ge added or removed, and r²SCAN relaxed 10 of its lowest structures. The lowest of those was taken. Short anneals with that potential then found no lower arrangement of the same atoms. The search may have missed a lower structure, and kept only abrupt ones, so any mixing or further reaction of the two crystals is left out. The structure wasn't compared with a measured one.", "definitions": "The segregation energy is that of the cell with P on the lowest site found at the interface, less that with it on the lowest found in one side's interior, both in place of Ge. It is negative where the dopant prefers the interface, which reaches from about 3.9 Å under the boundary to 3.2 Å over it. The boundary is the height at which Ge, below, meets PtGe₂. The energies in sites count from that lowest site at the interface. Every cell is neutral and has one dopant, so in an interior too the dopants form a sheet. Its carriers can pass to the other side, 1 to 2 nm away, so that reference isn't a bulk crystal's at a set Fermi level. The shift is the doped cell's barrier for electrons less the clean cell's, from the electrostatic potential at the deep atoms of each side, so that it includes any band bending in the first 1 to 2 nm. The barrier for holes changes by as much the other way. A barrier lies between the Fermi level and a band edge of bulk Ge, and is negative where the Fermi level is in that band. P was also tried in place of Pt or as an interstitial, with DFT only where the potential put that near the lowest. Sites that replace different atoms are compared at the chemical potentials that the crystals Ge and PtGe₂ set.", "warnings": ["HSE06 had a coarse k-mesh here, on which other contacts' shifts were up to about 0.1 eV off.", "Some of these results are doubtful; see the notes after them."], "dopant_density_in_1e14_per_cm2": 1.55, "segregation_energy_eV": {"from the interior of Ge": {"r2SCAN": -1.16, "HSE06": -1.17}, "from the interior of PtGe₂": {"r2SCAN": -0.22, "HSE06": -0.24}}, "electron_barrier_shift_eV": {"r2SCAN": 0.0, "HSE06": -0.02}, "lowest_site_at_the_interface": {"relaxed_in": "r2SCAN", "place": "the first atomic layer of PtGe₂", "sort": "in place of Ge", "height_over_the_boundary_A": 1.0, "neighbours": "3 Ge at 2.34 to 2.42 Å and 1 Pt at 2.41 Å", "replaces_atom": 109}, "partition_energy_eV": {"inside PtGe₂ less inside Ge": {"r2SCAN": -0.93, "HSE06": -0.94}}, "barriers_eV": {"r2SCAN": {"clean": {"for electrons": 0.48, "for holes": -0.13}, "doped": {"for electrons": 0.48, "for holes": -0.13}}, "HSE06": {"clean": {"for electrons": 0.81, "for holes": -0.06}, "doped": {"for electrons": 0.79, "for holes": -0.04}}}, "at_a_lower_density_in_r2SCAN": {"dopant_density_in_1e14_per_cm2": 0.78, "segregation_energy_eV": {"from the interior of Ge": -0.94, "from the interior of PtGe₂": -0.24}, "electron_barrier_shift_eV": 0.0, "neighbours_at_the_interface": "3 Ge at 2.34 to 2.42 Å and 1 Pt at 2.41 Å"}, "sites": [{"relaxed_in": "r2SCAN", "place": "the interior of Ge", "sort": "in place of Ge", "height_over_the_boundary_A": -16.5, "neighbours": "4 Ge at 2.45 Å", "replaces_atom": 40, "counts_as_the_interface": false, "energy_eV": {"r2SCAN": 1.16, "HSE06": 1.17}, "raises_the_upper_ends_levels_against_the_lowers_by_eV": {"r2SCAN": 0.83}}, {"relaxed_in": "r2SCAN", "place": "the seventh atomic layer of Ge", "sort": "in place of Ge", "height_over_the_boundary_A": -9.4, "neighbours": "4 Ge at 2.43 to 2.45 Å", "replaces_atom": 45, "counts_as_the_interface": false, "energy_eV": {"r2SCAN": 0.92}, "raises_the_upper_ends_levels_against_the_lowers_by_eV": {"r2SCAN": 0.75}}, {"relaxed_in": "r2SCAN", "place": "the third atomic layer of Ge", "sort": "in place of Ge", "height_over_the_boundary_A": -3.8, "neighbours": "3 Ge at 2.35 to 2.41 Å", "replaces_atom": 76, "largest_move_of_another_atom_A": 1.0, "counts_as_the_interface": true, "energy_eV": {"r2SCAN": 0.49, "HSE06": 0.49}, "electron_barrier_shift_eV": {"r2SCAN": -0.02, "HSE06": -0.02}}, {"relaxed_in": "r2SCAN", "place": "the first atomic layer of Ge", "sort": "in place of Ge", "height_over_the_boundary_A": -1.2, "neighbours": "4 Ge at 2.36 to 2.56 Å", "replaces_atom": 90, "counts_as_the_interface": true, "energy_eV": {"r2SCAN": 0.14}, "electron_barrier_shift_eV": {"r2SCAN": -0.09}}, {"relaxed_in": "r2SCAN", "place": "the first atomic layer of PtGe₂", "sort": "in place of Ge", "height_over_the_boundary_A": 1.0, "neighbours": "3 Ge at 2.34 to 2.42 Å and 1 Pt at 2.41 Å", "replaces_atom": 109, "counts_as_the_interface": true, "energy_eV": {"r2SCAN": 0.0, "HSE06": 0.0}, "electron_barrier_shift_eV": {"r2SCAN": 0.0, "HSE06": -0.02}}, {"relaxed_in": "r2SCAN", "place": "the first atomic layer of PtGe₂", "sort": "in place of Ge", "height_over_the_boundary_A": 1.1, "neighbours": "2 Ge at 2.36 to 2.39 Å and 2 Pt at 2.36 to 2.41 Å", "replaces_atom": 103, "counts_as_the_interface": true, "energy_eV": {"r2SCAN": 0.06, "HSE06": 0.07}, "electron_barrier_shift_eV": {"r2SCAN": 0.0, "HSE06": -0.01}}, {"relaxed_in": "r2SCAN", "place": "the second atomic layer of PtGe₂", "sort": "in place of Ge", "height_over_the_boundary_A": 1.8, "neighbours": "3 Ge at 2.34 to 2.42 Å and 1 Pt at 2.37 Å", "replaces_atom": 97, "counts_as_the_interface": true, "energy_eV": {"r2SCAN": 0.08}, "electron_barrier_shift_eV": {"r2SCAN": 0.0}}, {"relaxed_in": "r2SCAN", "place": "the third atomic layer of PtGe₂", "sort": "in place of Ge", "height_over_the_boundary_A": 2.5, "neighbours": "2 Ge at 2.36 to 2.46 Å and 2 Pt at 2.45 to 2.47 Å", "replaces_atom": 110, "counts_as_the_interface": true, "energy_eV": {"r2SCAN": 0.12}, "electron_barrier_shift_eV": {"r2SCAN": 0.0}}, {"relaxed_in": "r2SCAN", "place": "the interior of PtGe₂", "sort": "in place of Ge", "height_over_the_boundary_A": 7.2, "neighbours": "1 Ge at 2.38 Å and 3 Pt at 2.41 to 2.43 Å", "replaces_atom": 121, "counts_as_the_interface": false, "energy_eV": {"r2SCAN": 0.22, "HSE06": 0.24}}, {"relaxed_in": "r2SCAN", "place": "the interior of PtGe₂", "sort": "in place of Ge", "height_over_the_boundary_A": 8.8, "neighbours": "1 Ge at 2.40 Å and 3 Pt at 2.42 to 2.45 Å", "replaces_atom": 140, "counts_as_the_interface": false, "energy_eV": {"r2SCAN": 0.28}}], "change_in_an_electrons_potential_energy": {"about": "In r²SCAN, with the dopant on that lowest site: the median over the other atoms in slices of 4 Å, against the deep atoms of Ge.", "height_over_the_boundary_A": [-30, -26, -22, -18, -14, -10, -7, -2, 2, 6, 10, 14], "eV": [0.0, 0.0, 0.0, 0.0, -0.01, -0.02, -0.03, -0.04, 0.0, 0.01, 0.0, 0.0]}, "structures": {"about": "Cartesian positions in Å, both relaxed in r²SCAN. The doped one has the lowest site at the interface, and began from PET-MAD's relaxed structure. Atoms count from 1.", "cell": [[8.0261, 0.0, 0.0], [0.0, 8.0261, 0.0], [0.0, 0.0, 60.1303]], "boundary_z": 38.45, "held_atoms": [1, 2, 8, 9, 15, 16, 22, 23, 29, 30, 31, 32, 33, 34, 35, 36, 125, 126, 127, 134, 135, 136, 143, 144, 145, 152, 153, 154], "clean": ["Ge 4.003 6.323 7.824", "Ge 6.010 1.957 9.153", "Ge 6.010 3.968 10.569", "Ge 8.017 0.004 11.986", "Ge 8.018 2.011 13.406", "Ge 1.998 6.018 14.826", "Ge 1.999 -0.001 16.248", "Ge 4.003 2.310 7.824", "Ge 6.010 5.970 9.153", "Ge 6.010 7.981 10.569", "Ge 8.017 4.017 11.986", "Ge 8.018 6.024 13.405", "Ge 1.999 2.005 14.826", "Ge 1.999 4.012 16.247", "Ge 8.016 6.323 7.825", "Ge 1.997 1.957 9.153", "Ge 1.997 3.968 10.569", "Ge 4.004 0.004 11.986", "Ge 4.005 2.011 13.405", "Ge 6.012 6.018 14.826", "Ge 6.012 -0.001 16.247", "Ge 8.016 2.310 7.824", "Ge 1.997 5.970 9.153", "Ge 1.997 7.981 10.569", "Ge 4.004 4.017 11.986", "Ge 4.005 6.024 13.405", "Ge 6.012 2.005 14.826", "Ge 6.012 4.012 16.248", "H 4.003 7.830 7.563", "H 4.003 5.673 6.441", "H 4.003 1.660 6.441", "H 4.003 3.817 7.563", "H 8.016 7.830 7.564", "H 8.016 5.673 6.441", "H 8.016 3.816 7.563", "H 8.017 1.659 6.441", "Ge 4.006 4.012 17.669", "Ge 4.006 6.018 19.091", "Ge 6.013 2.006 20.512", "Ge 6.014 4.012 21.936", "Ge 8.018 -0.001 23.355", "Ge 8.020 2.005 24.779", "Ge 2.000 6.024 26.200", "Ge 2.003 0.000 27.632", "Ge 3.995 4.017 29.040", "Ge 4.006 -0.001 17.669", "Ge 4.007 2.005 19.090", "Ge 6.014 6.017 20.512", "Ge 6.014 8.024 21.931", "Ge 8.023 4.010 23.355", "Ge 8.023 6.018 24.774", "Ge 2.004 1.999 26.196", "Ge 2.003 4.009 27.607", "Ge 4.023 8.016 29.041", "Ge 8.019 4.012 17.669", "Ge 8.020 6.018 19.090", "Ge 2.001 2.004 20.512", "Ge 2.001 4.011 21.932", "Ge 4.010 8.024 23.355", "Ge 4.009 2.005 24.775", "Ge 6.018 6.012 26.196", "Ge 6.016 8.021 27.608", "Ge 0.011 4.006 29.042", "Ge 8.019 -0.001 17.669", "Ge 8.020 2.005 19.091", "Ge 2.000 6.019 20.512", "Ge 2.001 -0.001 21.936", "Ge 4.006 4.012 23.355", "Ge 4.008 6.018 24.779", "Ge 6.013 2.010 26.201", "Ge 6.017 4.014 27.632", "Ge 8.008 0.004 29.042", "Ge 4.001 6.016 30.476", "Ge 6.002 2.046 31.899", "Ge 6.015 4.030 33.393", "Ge 7.922 0.041 34.725", "Ge 7.917 2.011 36.277", "Ge 1.904 6.772 37.614", "Ge 4.019 2.004 30.447", "Ge 6.029 5.976 31.871", "Ge 6.016 8.010 33.214", "Ge 0.096 3.963 34.729", "Ge 0.066 6.020 36.062", "Ge 2.053 1.307 37.280", "Ge 0.003 6.018 30.451", "Ge 2.023 1.959 31.869", "Ge 2.007 3.989 33.218", "Ge 4.114 7.995 34.734", "Ge 4.075 2.026 36.078", "Ge 6.080 5.267 37.272", "Ge 8.019 2.005 30.477", "Ge 1.986 6.055 31.903", "Ge 2.006 0.015 33.395", "Ge 3.909 4.066 34.734", "Ge 3.943 6.041 36.274", "Ge 5.896 2.728 37.663", "Ge 5.584 7.928 40.185", "Ge 7.633 2.417 40.875", "Ge 6.511 7.632 42.515", "Pt 4.154 7.310 43.352", "Ge 7.845 0.924 44.115", "Pt 5.246 2.291 40.111", "Ge 2.864 1.926 39.508", "Ge 5.675 4.622 40.979", "Ge 4.546 1.680 42.499", "Pt 2.166 1.254 43.299", "Ge 5.877 2.928 44.156", "Pt 1.299 6.274 40.043", "Ge 6.926 6.067 39.400", "Ge 1.355 0.619 40.957", "Ge 0.546 5.702 42.398", "Pt 6.250 5.265 43.320", "Ge 1.812 6.915 44.137", "Pt 3.283 4.283 40.315", "Ge 0.987 3.880 39.406", "Ge 3.584 6.655 40.967", "Ge 2.578 3.647 42.576", "Pt 0.229 3.292 43.246", "Ge 3.901 4.961 44.173", "Pt 7.234 0.247 46.475", "Ge 4.868 7.942 45.663", "Ge 7.607 2.618 47.276", "Ge 6.561 7.590 48.795", "Pt 4.212 7.254 49.643", "Pt 7.261 0.266 52.797", "Ge 4.893 7.931 51.963", "Ge 7.622 2.634 53.630", "Ge 7.859 0.872 50.472", "Pt 5.230 2.279 46.491", "Ge 2.861 1.900 45.641", "Ge 5.596 4.633 47.301", "Ge 4.549 1.578 48.802", "Pt 2.193 1.231 49.644", "Pt 5.254 2.273 52.797", "Ge 2.886 1.911 51.963", "Ge 5.615 4.641 53.630", "Ge 5.859 2.873 50.474", "Pt 1.227 6.264 46.484", "Ge 6.880 5.918 45.653", "Ge 1.577 0.608 47.290", "Ge 0.536 5.592 48.798", "Pt 6.218 5.232 49.651", "Pt 1.241 6.286 52.797", "Ge 6.899 5.925 51.963", "Ge 1.603 0.627 53.630", "Ge 1.846 6.888 50.472", "Pt 3.221 4.264 46.480", "Ge 0.853 3.920 45.619", "Ge 3.590 6.634 47.294", "Ge 2.548 3.578 48.794", "Pt 0.204 3.241 49.634", "Pt 3.248 4.279 52.797", "Ge 0.880 3.918 51.963", "Ge 3.609 6.647 53.630", "Ge 3.846 4.886 50.470"], "doped": ["Ge 4.003 6.323 7.876", "Ge 6.010 1.957 9.205", "Ge 6.015 3.968 10.621", "Ge 8.023 0.006 12.038", "Ge 8.028 2.013 13.458", "Ge 2.010 6.022 14.879", "Ge 2.014 0.002 16.300", "Ge 4.003 2.310 7.876", "Ge 6.010 5.970 9.205", "Ge 6.015 7.981 10.621", "Ge 8.023 4.019 12.038", "Ge 8.028 6.026 13.458", "Ge 2.010 2.008 14.879", "Ge 2.014 4.015 16.300", "Ge 8.016 6.323 7.877", "Ge 1.997 1.957 9.205", "Ge 2.002 3.968 10.621", "Ge 4.010 0.006 12.038", "Ge 4.015 2.013 13.458", "Ge 6.023 6.021 14.879", "Ge 6.027 0.002 16.300", "Ge 8.016 2.310 7.876", "Ge 1.997 5.970 9.205", "Ge 2.002 7.981 10.621", "Ge 4.010 4.019 12.038", "Ge 4.015 6.026 13.458", "Ge 6.023 2.008 14.879", "Ge 6.027 4.015 16.300", "H 4.003 7.830 7.615", "H 4.003 5.673 6.493", "H 4.003 1.660 6.493", "H 4.003 3.817 7.615", "H 8.016 7.830 7.616", "H 8.016 5.673 6.493", "H 8.016 3.816 7.615", "H 8.017 1.659 6.493", "Ge 4.022 4.016 17.722", "Ge 4.027 6.023 19.143", "Ge 6.034 2.012 20.565", "Ge 6.039 4.018 21.989", "Ge 8.045 0.007 23.408", "Ge 8.050 2.012 24.832", "Ge 2.030 6.032 26.254", "Ge 2.037 0.009 27.685", "Ge 4.030 4.025 29.093", "Ge 4.023 0.003 17.722", "Ge 4.027 2.010 19.143", "Ge 6.035 6.023 20.565", "Ge 6.039 8.030 21.985", "Ge 8.049 4.018 23.408", "Ge 8.052 6.025 24.828", "Ge 2.035 2.007 26.249", "Ge 2.036 4.017 27.660", "Ge 4.059 8.026 29.093", "Ge 8.036 4.016 17.722", "Ge 8.040 6.023 19.143", "Ge 2.022 2.010 20.565", "Ge 2.027 4.018 21.985", "Ge 4.037 8.031 23.410", "Ge 4.040 2.013 24.829", "Ge 6.051 6.021 26.252", "Ge 6.053 8.032 27.663", "Ge 0.048 4.014 29.099", "Ge 8.035 0.003 17.722", "Ge 8.040 2.010 19.144", "Ge 2.022 6.025 20.566", "Ge 2.027 0.005 21.989", "Ge 4.032 4.020 23.410", "Ge 4.039 6.026 24.834", "Ge 6.045 2.019 26.255", "Ge 6.052 4.022 27.688", "Ge 8.047 0.017 29.100", "Ge 4.040 6.026 30.526", "Ge 6.039 2.054 31.952", "Ge 6.058 4.039 33.442", "Ge 7.962 0.045 34.771", "Ge 7.972 2.021 36.310", "Ge 1.940 6.774 37.657", "Ge 4.057 2.013 30.500", "Ge 6.068 5.986 31.921", "Ge 6.054 8.018 33.267", "Ge 0.140 3.975 34.769", "Ge 0.119 6.026 36.107", "Ge 2.099 1.308 37.327", "Ge 0.043 6.029 30.505", "Ge 2.071 1.973 31.935", "Ge 2.062 4.011 33.278", "Ge 4.163 8.000 34.802", "Ge 4.120 2.041 36.127", "Ge 6.174 5.271 37.374", "Ge 8.063 2.016 30.539", "Ge 2.029 6.069 31.955", "Ge 2.054 0.022 33.455", "Ge 3.965 4.090 34.801", "Ge 4.009 6.054 36.367", "Ge 5.958 2.715 37.700", "Ge 5.595 7.845 40.198", "Ge 7.688 2.425 40.887", "Ge 6.499 7.620 42.508", "Pt 4.140 7.304 43.360", "Ge 7.830 0.921 44.106", "Pt 5.322 2.255 40.112", "Ge 2.931 1.880 39.559", "Ge 5.685 4.610 40.962", "Ge 4.558 1.670 42.508", "Pt 2.166 1.255 43.317", "Ge 5.863 2.932 44.163", "Pt 1.221 6.261 40.048", "P 6.916 6.057 39.458", "Ge 1.381 0.600 40.977", "Ge 0.546 5.685 42.422", "Pt 6.244 5.270 43.306", "Ge 1.805 6.920 44.150", "Pt 3.287 4.262 40.296", "Ge 1.036 3.821 39.348", "Ge 3.546 6.629 40.981", "Ge 2.574 3.637 42.563", "Pt 0.219 3.282 43.264", "Ge 3.886 4.953 44.170", "Pt 7.216 0.241 46.464", "Ge 4.851 7.940 45.665", "Ge 7.594 2.612 47.283", "Ge 6.551 7.591 48.791", "Pt 4.200 7.253 49.646", "Pt 7.261 0.266 52.797", "Ge 4.893 7.931 51.963", "Ge 7.622 2.634 53.630", "Ge 7.854 0.867 50.469", "Pt 5.219 2.281 46.497", "Ge 2.851 1.905 45.652", "Ge 5.585 4.636 47.297", "Ge 4.544 1.578 48.807", "Pt 2.190 1.235 49.643", "Pt 5.254 2.273 52.797", "Ge 2.887 1.912 51.963", "Ge 5.616 4.641 53.630", "Ge 5.851 2.876 50.476", "Pt 1.215 6.268 46.489", "Ge 6.869 5.916 45.642", "Ge 1.560 0.612 47.292", "Ge 0.528 5.590 48.801", "Pt 6.210 5.237 49.648", "Pt 1.241 6.286 52.797", "Ge 6.900 5.925 51.963", "Ge 1.603 0.628 53.630", "Ge 1.835 6.890 50.472", "Pt 3.206 4.267 46.484", "Ge 0.838 3.919 45.631", "Ge 3.577 6.634 47.300", "Ge 2.535 3.584 48.798", "Pt 0.192 3.236 49.640", "Pt 3.248 4.279 52.797", "Ge 0.880 3.918 51.963", "Ge 3.609 6.647 53.630", "Ge 3.841 4.885 50.471"]}, "notes_on_the_results": {"warnings": ["In r²SCAN the Fermi level of the clean and doped cells lies at or past a band edge of Ge. Carriers then limit the shift, which depends on the method's gap and the slab's thickness.", "In HSE06 the Fermi level of the clean and doped cells lies at or past a band edge of Ge. Carriers then limit the shift, which depends on the method's gap and the slab's thickness.", "In r²SCAN the fit leaves PtGe₂ under a mean pressure of 4.5 GPa, which can move a misfitting dopant's energy there by tenths of an eV from a relaxed film's.", "In r²SCAN a site about halfway to the interior of Ge differs from the like site there by −0.23 eV, so that reference depends on its depth or its neighbours.", "In r²SCAN the segregation energy from Ge changes by +0.22 eV at the lower density, so the main value isn't a lone dopant's."]}, "run_times": ["r²SCAN relaxation in our DFT code, 30 runs (155 to 156 atoms): 450 to 970 s each on 16 vCPUs (AMD EPYC).", "search of the dopant's sites with the learned potential PET-MAD (155 atoms): 732 s on 16 vCPUs (AMD EPYC).", "r²SCAN single point in our DFT code, 13 runs (2 to 155 atoms): 5 to 166 s each on 16 vCPUs (AMD EPYC).", "r²SCAN single point in our DFT code, 18 runs (155 to 310 atoms): 161 to 405 s each on 32 vCPUs (AMD EPYC, Intel Xeon).", "HSE06 single point in our DFT code, 12 runs (155 atoms): 267 to 560 s each on 32 vCPUs (AMD EPYC, Intel Xeon).", "r²SCAN relaxation in our DFT code, 4 runs (310 atoms): 464 to 745 s each on 32 vCPUs (AMD EPYC).", "r²SCAN band edges of a bulk crystal in our DFT code, 2 runs (2 atoms): 6 to 7 s each on 16 vCPUs (AMD EPYC).", "HSE06 band edges of a bulk crystal in our DFT code (2 atoms): 9 s on 16 vCPUs (AMD EPYC)."]}